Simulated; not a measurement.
{"formula": "CaS", "space_group": "Fm-3m", "property": "quasiparticle band gap", "method": {"name": "G₀W₀ from r²SCAN, without phonons or spin–orbit coupling", "program": "dft", "known_error": "In our tests on 44 semiconductors without heavy atoms, none an oxide, G₀W₀ from r²SCAN missed the measured band gap by 0.15 eV on average, and was more often too wide."}, "notes": ["Excitons absorb light below this gap: by some tens of meV in a covalent semiconductor, by up to several tenths of an eV in an oxide, and by 1 to 4 eV where molecular ions or separate groups, such as NO₂⁻ or VO₄³⁻, hold them.", "The DFT code gives the quasiparticle levels, and our own scripts extrapolate them in plane waves and k-points and interpolate them onto a denser mesh of k-points."], "values": {"band_gap_eV": 4.45, "gap_type": "indirect", "valence_top_at": "Γ", "conduction_bottom_at": "X", "least_direct_gap_eV": 5.35, "least_direct_gap_at": "X", "numerical_error_eV": 0.06, "quasiparticle_weight_at_valence_top": 0.78, "quasiparticle_weight_at_conduction_bottom": 0.82, "gap_between_the_same_states_in_r²SCAN_eV": 2.8, "gap_between_the_same_states_with_bare_exchange_eV": 10.1}, "measured": ["The measured band gap is about 4.43 eV, an indirect gap between Γ and X, at an unstated temperature, taken here to be of the form with space group Fm-3m (quoted by Ziati and Ez – Zahraouy, arXiv:2202.06947, 2022).", "A measured gap includes the effects of vibrations and of spin–orbit coupling, which usually narrow it, and an optical one is lower again by the exciton's binding. Where the gap is indirect, a value that isn't said to be direct or indirect may be the lowest direct gap.", "Measured: band gap 4.41 eV.", "Measured: band gap 4.4 eV (indirect).", "Measured: band gap 4.52 eV (cubic, single crystal, indirect, optical absorption).", "Measured: smallest direct gap 5.34 eV (NaCl structure, 2 K, at X).", "Measured: smallest direct gap 5.34 eV (NaCl type, single crystal, 2 K, direct gap at X point)."], "structure": {"cell": {"a": 5.696}, "sites": [["Ca", "4a", 0, 0, 0], ["S", "4b", 0.5, 0.5, 0.5]], "relaxed_in": "r²SCAN", "starting_structure": "a measured one from the Crystallography Open Database"}, "ground_state": {"method": "r²SCAN", "program": "dft", "energy_above_hull_meV_per_atom": 0, "band_gap_eV": 2.8, "magnetic_order": "none"}, "notes_on_the_results": {"notes": ["On 128 k-points, with the screening and the empty bands cut off at 100 eV, G₀W₀'s gap is an unconverged 4.31 eV. Extrapolating the mesh, from 64 and 128 points, changes that by +0.03 eV. Extrapolating the basis, by runs with harder PAW files and cutoffs of up to 600 eV on a coarser mesh, changes it by +0.12 eV. The numerical error is about ±0.06 eV, mostly from the basis."]}, "run_times": {"this_property": ["G₀W₀@r²SCAN quasiparticle energies with their ground state, 6 runs (2 atoms): from 4 s (2×2×2 k-mesh, 113 bands, 100 eV screening cutoff) to 24 s (2×2×2 k-mesh, 1,550 bands, 600 eV screening cutoff) on 4 vCPUs (AMD EPYC), summing to 56 s.", "r²SCAN single point with band energies (2 atoms, 6×6×6 k-mesh, bands at 9 k-points): 4 s on 4 vCPUs (AMD EPYC).", "Together these used 4.0 vCPU-minutes."]}}